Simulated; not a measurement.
{"formula": "Ag2Al2TeS3", "space_group": "C2", "property": "point defect", "of": {"defect": "Te on S's site", "site": ["S", "4c", 0.2496, 0.2874, 0.6989]}, "method": {"name": "r²SCAN supercell at one k-point, searched from several starting structures in PBEsol, corrected for its size, and set against HSE06's band edges", "program": "VASP 6.6.1, with our DFT code for the band edges and the permittivity, and pydefect 0.10.1 for the correction"}, "notes": ["The remaining notes are on the crystal's structure and ground state.", "r²SCAN puts Cu's and Ag's filled d levels too high, so such a compound's gap is typically 0.6 to 1.1 eV too narrow, and can close."], "caution": "Some of these results are doubtful; see the notes after them.", "values": {"host_band_gap_eV": 2.6, "stable_charges": [1, 0], "transition_levels": [{"charges": "+1/0", "above_valence_band_eV": 0.51, "below_conduction_band_eV": 2.09}], "formation_energy_with_fermi_level_at_valence_band_top_eV": {"+2": 0.48, "+1": -0.37, "0": 0.14}, "formation_energy_with_fermi_level_in_mid_gap_eV": 0.14, "growth_for_these_energies": {"favours_the_defect": "most", "chemical_potentials_from_elements_at_0_K_eV": {"Te": -0.31, "S": -1.32}, "in_equilibrium_with": ["the phases into which the crystal would decompose, in its place", "solid Ag₂Te from our own calculations", "solid Al₂S₃ from the Materials Project", "solid AgAlTe₂ from the Materials Project"]}, "opposite_growth": {"chemical_potentials_from_elements_at_0_K_eV": {"Te": 0.0, "S": -0.77}, "in_equilibrium_with": ["the phases into which the crystal would decompose, in its place", "solid Ag₂Te from our own calculations", "solid Al₂S₃ from the Materials Project", "solid AgAlS₂ from the Materials Project"], "adds_to_formation_energy_eV": 0.23}, "unpaired_electrons": {"+1": 1, "0": 0}, "capture_of_a_carrier": {"charge_before": 1, "captures": "electron", "zero_phonon_line_eV": 2.09, "relaxation_energy_eV": 0.16, "mean_phonon_energy_meV": 35, "huang_rhys_factor": 4.6, "classical_barrier_to_nonradiative_capture_eV": 5.64, "emission_peak_if_radiative_eV": 1.92, "emission_width_at_300_K_eV": 0.23}}, "structure": {"cell": {"a": 12.043, "b": 5.796, "c": 6.028, "beta": 117.45}, "sites": [["Ag", "4c", 0.1412, 0, 0.8708], ["Al", "4c", 0.1313, 0.544, 0.3967], ["Te", "2a", 0, 0.3008, 0], ["S", "2b", 0, 0.7446, 0.5], ["S", "4c", 0.2496, 0.2874, 0.6989]], "relaxed_in": "r²SCAN", "starting_structure": "a calculated one from the Open Quantum Materials Database"}, "ground_state": {"method": "r²SCAN", "program": "our DFT code", "energy_above_hull_meV_per_atom": 49, "magnetic_order": "none"}, "notes_on_the_results": {"notes": ["Charges from +2 to −2 were calculated, in a supercell of 48 atoms whose images lie 10.7 Å apart. There, at one mean-value k-point, away from Γ, VASP relaxed 16 defect structures with PBEsol, and then, with r²SCAN, the best at each charge that the defect held. A relaxation stops, often at its first step in the second functional, once it is predicted to gain under 4 meV more in the first or 8 meV in the second, and that gain is counted. One that runs out of steps may have up to 50 meV left. The size correction (after Kumagai and Oba) uses a static permittivity of 8.0 to 8.7 by axis. Of two sites it is on the one that is lowest at a charge of 0, by 0.05 eV in PBEsol. Its other charges were started only there, and on another site its levels may differ.", "Aligned by the mean electrostatic potential, HSE06's valence-band top lies 0.45 eV below r²SCAN's, and its conduction-band bottom 0.09 eV above r²SCAN's, whose gap is 2.06 eV with the supercell's settings. These values leave out spin–orbit coupling, which narrows the ground state's gap by 0.05 eV. Unless it is said below, a deep level stays put while those edges move, so its depth changes by that edge's shift.", "At a charge of 0, it has 2 Al at 2.58 Å and 2 Ag at 2.78 Å, where S had 2 Al at 2.27 Å and 2 Ag at 2.61 Å. At a charge of +1, with one unpaired electron and 60% of the atoms' spin on three Te and one Ag, it has 2 Al at 2.64 Å and 2 Ag at 2.76 Å, where S had 2 Al at 2.27 Å and 2 Ag at 2.61 Å, and lies 0.3 Å off the site.", "These energies put the crystal 49 meV per atom above its competing phases of other formulas, so it is taken as level with them, which narrows the chemical potentials' range or fixes them.", "At a charge of +1 the defect can capture an electron from the conduction-band bottom, which frees 2.09 eV. The atoms then move, by 1.9 amu^½ Å in mass-weighted distance, and give 0.16 eV to phonons, so the emission peaks at 1.92 eV. Of that relaxation, 0.08 eV is the correction for the cell's size, mostly for the ions' polarisation beyond it. The motion and its forces are only those within the cell. By the forces that set off that motion, the phonons' mean energy is 35 meV, and so the Huang–Rhys factor is 4.6. That makes the band 0.18 eV wide at half its height in the cold, and 0.23 eV at 300 K. The two states' parabolas cross 5.6 eV up, which is the classical barrier to capture without light. Any error in HSE06's gap passes into these energies. Stiff modes rule the phonons' mean energy, so the Huang–Rhys factor is a lower bound. In our tests in GaN, this method's emission peaks were 0.15 to 0.9 eV too low.", "With the Fermi level less than 0.37 eV above the valence-band top its energy is below zero, so it would form until it had pushed the Fermi level back.", "At a charge of +2, where it isn't stable, the last carriers may be the band's own, which only so small a cell holds near the defect. An electron that might trap itself beside it wasn't sought. Only the nearest neighbours are listed, so longer bonds may be left out. HSE06 often makes so wide a gap too narrow, by a few tenths of an eV or, in the widest, by over 2 eV, so levels may lie further from one edge or both than is given, and one just inside the true gap may be missed. The edges' error also passes into the formation energies of charged states, and of those with a shallow or localised carrier."], "on_the_method": {"known_error": "This sort of defect wasn't checked systematically, but donors' levels deeper than 0.1 eV were 0.4 eV from measured ones on average, and anion vacancies' 0.6 eV; formation energies were 0.5 eV off for Schottky and Frenkel pairs, nearly all in halides, and a like calculation of neutral oxygen vacancies was 0.8 eV off."}}, "run_times": {"this_property": ["Our DFT code, r²SCAN single point (8 atoms, 60 k-points): 9 s on 4 vCPUs (AMD EPYC).", "Our DFT code, HSE06 single point with band energies (8 atoms, 60 k-points, bands at 3 k-points): 64 s on 16 vCPUs (AMD EPYC).", "Our DFT code, r²SCAN single point with band energies (8 atoms, 5×5×5 k-mesh, bands at 4 k-points): 18 s on 4 vCPUs (AMD EPYC).", "Our DFT code, r²SCAN DFPT Γ-point phonons, permittivity and Born charges with their ground state (8 atoms, 96 k-points, further k-points of its own for the field's response): 30 s on 16 vCPUs (AMD EPYC).", "pydefect, finite-size charge corrections, 18 runs: 2 to 3 s each on 4 vCPUs (AMD EPYC), summing to 39 s.", "Its runs, timed or not, include those on the perfect crystal, and any on an element, but not those behind its hull of competing phases."]}}